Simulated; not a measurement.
{"formula": "CsAgPuCl6", "space_group": "P-31c", "property": "effective masses", "method": {"name": "r²SCAN+rVV10 without spin–orbit coupling or phonons, as the bare bands' conductivity masses, averaged over each edge's carriers at 300 K", "program": "The DFT code and BoltzTraP2 26.3.1"}, "notes": ["A carrier's mass is the harmonic mean over directions.", "The distance to the next band is the least at one k-point, among the states within 0.1 eV of the edge.", "The masses are averaged over magnetic domains.", "A density-of-states mass is that of one band with both spins which would hold as many carriers.", "The moments are held in their order, which a real crystal may have lost at 300 K. Another order, even of nearly the same energy, can halve or double a heavy mass.", "Values are capped at 50 mₑ. A heavier mass is only rough, and the interpolation's noise can make it far too light.", "In reality an actinide's 5f bands are much changed by spin–orbit coupling and by correlation, which are left out, so the figures for any edge that is made of them are only a rough guide.", "The remaining notes are on the crystal's structure and ground state.", "A partly filled 5f shell has several states in r²SCAN, and a calculation can end in one that is up to 0.1 eV per atom above the lowest, with another gap and another ranking of the magnetic orders.", "r²SCAN puts the filled 5f levels of plutonium too high and the empty ones too low, so the real gap may be much wider than r²SCAN's, as it was by 1.5 to 2 eV in our tests of three dioxides.", "r²SCAN+rVV10 can choose the wrong magnetic order, or give one to a crystal that really has none."], "caution": "Some of these results are doubtful; see the notes after them.", "structure": {"cell": {"a": 6.767, "c": 15.85}, "sites": [["Cs", "2b", 0, 0, 0], ["Ag", "2c", "1/3", "2/3", 0.25], ["Pu", "2d", "2/3", "1/3", 0.25], ["Cl", "12i", 0.0133, 0.3614, 0.6536]], "relaxed_in": "r²SCAN+rVV10", "starting_structure": "a calculated one from the Alexandria database"}, "values": {"electron_mass_mₑ": "over 50", "electron_masses_by_direction_mₑ": {"in the ab plane": 40, "along c": "over 50"}, "electron_density_of_states_mass_mₑ": 14, "effective_density_of_conduction_states_at_300_K_per_cm3": 1.3e+21, "conduction_bottom_at": "M", "distance_to_the_next_conduction_band_of_its_spin_eV": 0.0, "distance_to_the_conduction_bottom_of_the_other_spin_eV": 1.08, "hole_mass_mₑ": 19, "hole_masses_by_direction_mₑ": {"in the ab plane": 14, "along c": "over 50"}, "hole_density_of_states_mass_mₑ": 9.3, "effective_density_of_valence_states_at_300_K_per_cm3": 7.1e+20, "valence_top_at": "Γ", "distance_to_the_next_valence_band_of_its_spin_eV": 0.0, "distance_to_the_valence_top_of_the_other_spin_eV": 0.1}, "ground_state": {"method": "r²SCAN+rVV10", "program": "dft", "energy_above_hull_meV_per_atom": 56, "magnetic_order": "ferromagnetic", "kind_of_order_is_decided_in_this_method": false}, "notes_on_the_results": {"notes": ["Electrons, whose edge lies at M: 39.8 mₑ in the ab plane and 400 along c, with a harmonic mean of 57. Their density-of-states mass, that of one band with both spins which would hold as many carriers as all their valleys do, is 14.2 mₑ. At the edge's own wavevector, the next band of its spin lies 0.01 eV higher. Among the states within 0.1 eV of the edge, that vertical distance falls to zero. The other spin's edge lies about 1.08 eV higher.", "Holes, whose edge lies at Γ: 14.4 mₑ in the ab plane and 55 along c, with a harmonic mean of 19.1. Their density-of-states mass, that of one band with both spins which would hold as many carriers as all their valleys do, is 9.26 mₑ. Two bands of one spin meet at the edge, to within 5 meV. The other spin's edge lies about 0.10 eV lower.", "The gap of these bands, 0.62 eV, is well under HSE06's, 1.83, so their edges may be other states than the real ones, or have other shapes.", "A check of the slopes at some points suggests that the interpolation makes the holes about 9% too heavy.", "The remaining notes are on the crystal's structure and ground state.", "The ground state's moments on plutonium are the spins alone, without the orbital moments that spin–orbit coupling brings. The real moments on plutonium, and their order, may be quite different, or they may vanish.", "The magnetic order is undecided, since the lowest states are too close to rank with confidence.", "A distortion to a lower symmetry strains the crystal by up to 1.5% and shifts atoms by up to 0.05 Å, which is averaged out in the structure that is given."], "on_the_method": {"known_error": "We have no test on magnets or on bands as narrow as its electrons' and holes', whose masses depend strongly on the functional, and whose real carriers often hop as small polarons."}}, "run_times": {"this_property": ["r²SCAN+rVV10 single point with band energies, 6 runs (18 atoms, 72 k-points, spin-polarised): from 3.1 min (bands at 50 k-points) to 14 min (bands at 320 k-points) on 16 vCPUs (Intel Xeon), summing to 45 min.", "BoltzTraP2, band interpolation and Boltzmann transport (18 atoms, 14 bands, 135 irreducible k-points): 5 s on 4 vCPUs (AMD EPYC).", "Together these used 12 vCPU-hours."]}}